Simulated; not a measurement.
{"formula": "Ca2PdNbO6", "space_group": "P2_1/m", "property": "lattice thermal conductivity", "of": {"temperature_K": 300}, "method": {"name": "the phonons' Boltzmann equation with three-phonon, four-phonon and isotope scattering but none by spins, and wave-like tunnelling between branches, on forces from r²SCAN", "program": "The DFT code, phono3py 4.13 and FourPhonon 1.3, with our own scripts for the force constants", "known_error": "In our test of r²SCAN near 300 K on 44 crystals that are bonded in three dimensions, it lay typically 13% above single crystals' measured values and 50% above polycrystals', and one in ten was off by a factor of 2. None of those was a metal or a magnet, or held hydrogen."}, "notes": ["The crystal is taken as perfectly ordered, and any mixing of its elements on one kind of site, as in a solid solution, would usually lower the conductivity, and greatly if their masses differ widely.", "The conductivity is a mean over directions, for the perfect lattice as it is at 0 K, whether or not that survives to this temperature.", "The force constants were fitted to the forces in 36 randomly displaced supercells, with Born charges found by perturbation theory with PBEsol+U, on the crystal as relaxed in that, with a U of 3.5 eV on Pd.", "The forces are those of the antiferromagnetic state that was calculated, at 0 K. Heat that the spins carry is left out, and so is their scattering of phonons. That scattering would lower the lattice's part, above all where the spins are disordered. In our test at 300 K, MnF₂, MnO and MnTe, and NiO and Fe₂O₃ with a U, came out at 0.7 to 1.4 times their measured conductivities, but Cr₂O₃ at 3.4 times.", "The strongest bonds set the cubic forces' share, which says little of a loosely held atom.", "The carriers' medians are weighted by the heat that each mode carries, and that of the free path needn't be the product of the other two. These medians follow whichever modes still carry the heat, so more scattering can raise them.", "Branches are counted from the lowest at each wavevector.", "The phonons' mesh has 315 wavevectors, and a listed mode's share of the heat is that of all its equivalent wavevectors together. The modes nearest Γ also stand for the longer waves that the mesh misses, so their shares, and those of the lowest frequencies, depend on the mesh.", "Tunnelling between branches is in the conductivity, and is left out of the shares of the heat and of the medians.", "An element's sites are numbered in the order in which the structure lists them.", "The heat capacity and the diffusivity too are the vibrations' alone.", "Wavevectors q are in the reciprocal axes of the conventional cell.", "The remaining notes are on the crystal's structure and ground state.", "r²SCAN can choose the wrong magnetic order, or give one to a crystal that really has none."], "caution": "The crystal's structure or ground state is in some doubt; see the notes after the results.", "structure": {"cell": {"a": 5.492, "b": 7.67, "c": 5.752, "beta": 93.1}, "sites": [["Ca", "2e", 0.0049, 0.25, 0.4283], ["Ca", "2e", 0.4727, 0.25, 0.9445], ["Pd", "2a", 0, 0, 0], ["Nb", "2d", 0.5, 0, 0.5], ["O", "2e", 0.6001, 0.25, 0.5348], ["O", "2e", 0.883, 0.25, 0.0388], ["O", "4f", 0.2155, 0.0501, 0.6794], ["O", "4f", 0.3079, 0.0526, 0.2059]], "relaxed_in": "r²SCAN", "starting_structure": "a calculated one from the Open Quantum Materials Database"}, "values": {"conductivity_W_per_m_K": 5.2, "conductivity_by_axis_W_per_m_K": {"a": 5.1, "b": 5.8, "c": 4.6}, "principal_conductivities_W_per_m_K": [3.5, 5.8, 6.3], "isotopically_pure_conductivity_W_per_m_K": 5.2, "conductivity_in_100_nm_grains_W_per_m_K": 3.9, "conductivity_by_axis_within_one_100_nm_grain_W_per_m_K": {"a": 3.8, "b": 4.5, "c": 3.3}, "frequency_below_which_heat_is_carried_in_100_nm_grains_cm-1": {"50%": 88, "90%": 287}, "percent_of_heat_by_the_lowest_three_branches_in_100_nm_grains": 62, "lattice_thermal_diffusivity_mm2_per_s": 1.9, "isochoric_heat_capacity_MJ_per_m3_K": 2.73, "heat_carriers": {"median_free_path_nm": 26, "median_speed_km_per_s": 3.3, "median_lifetime_ps": 6.8, "percent_of_heat_capacity_that_carries_half_the_heat": 0.72}, "frequency_below_which_heat_is_carried_cm-1": {"50%": 76, "90%": 232}, "percent_of_heat_by_frequency_cm-1": {"0 to 50": 27, "50 to 100": 42, "100 to 150": 12, "150 to 200": 6, "200 to 250": 4, "250 to 300": 2, "300 to 350": 2, "over 350": 5}, "percent_of_heat_by_branch": {"1": 20, "2": 25, "3": 26, "4": 3, "5": 2, "6": 1, "7 to 60": 22}, "modes_that_carry_the_most_heat": [{"branch": 3, "at": "q = (1/9, 0, 0)", "equivalent_wavevectors": 2, "frequency_cm-1": 47, "speed_km_per_s": 6.9, "lifetime_ps": 26, "percent_of_heat": 4.3}, {"branch": 3, "at": "q = (0, 0, 1/7)", "equivalent_wavevectors": 2, "frequency_cm-1": 57, "speed_km_per_s": 6.7, "lifetime_ps": 18, "percent_of_heat": 3.8}, {"branch": 2, "at": "q = (1/9, 1/5, 0)", "equivalent_wavevectors": 4, "frequency_cm-1": 46, "speed_km_per_s": 4.0, "lifetime_ps": 22, "percent_of_heat": 2.7}, {"branch": 3, "at": "q = (0, 1/5, 1/7)", "equivalent_wavevectors": 4, "frequency_cm-1": 85, "speed_km_per_s": 6.5, "lifetime_ps": 7.7, "percent_of_heat": 2.5}, {"branch": 3, "at": "q = (0, 1/5, 0)", "equivalent_wavevectors": 2, "frequency_cm-1": 64, "speed_km_per_s": 7.0, "lifetime_ps": 10, "percent_of_heat": 2.5}, {"branch": 3, "at": "q = (1/9, 1/5, 0)", "equivalent_wavevectors": 4, "frequency_cm-1": 76, "speed_km_per_s": 6.5, "lifetime_ps": 7.8, "percent_of_heat": 2.5}, {"branch": 2, "at": "q = (0, 0, 1/7)", "equivalent_wavevectors": 2, "frequency_cm-1": 34, "speed_km_per_s": 3.9, "lifetime_ps": 33, "percent_of_heat": 2.3}, {"branch": 2, "at": "q = (0, 1/5, 0)", "equivalent_wavevectors": 2, "frequency_cm-1": 35, "speed_km_per_s": 4.0, "lifetime_ps": 25, "percent_of_heat": 2.0}], "heat_capacity_weighted_anharmonic_linewidth_percent_of_frequency": 2.2, "cubic_forces_at_classical_thermal_displacements_percent_of_harmonic": 16, "four_phonon_percent_of_heat_carrying_phonons_scattering": 9, "tunnelling_percent_of_conductivity": 12}, "ground_state": {"method": "r²SCAN", "program": "dft", "energy_above_hull_meV_per_atom": 63, "magnetic_order": "antiferromagnetic"}, "notes_on_the_results": {"notes": ["The direction of the lowest principal value lies 38° from c.", "The conductivity would be 9% higher without four-phonon scattering, and unchanged in the relaxation-time approximation.", "Our own correction for the longest sound waves, which phono3py's mesh samples poorly, gives 14% of the conductivity.", "The grains' walls are taken to scatter every phonon. The conductivity in grains includes 0.60 W/(m K) of tunnelling, which was calculated again with the walls' scattering added to the modes' widths. The values by axis within one grain include tunnelling.", "Tunnelling isn't calculated again for the mean values without four-phonon scattering and with one isotope of each element, but is held at 0.60 W/(m K).", "By the fitted force constants, the lowest optical mode at Γ is 106 cm⁻¹, with 30% of its kinetic energy on Nb, 30% on Pd, 23% on O (15% on O4) and 18% on Ca (15% on Ca2); and the lowest mode of the waves that double the cell, at q = (0, 1/2, 0), is 75 cm⁻¹, moving the atoms mostly along a, with 30% of its kinetic energy on Pd, 26% on O, 23% on Nb and 21% on Ca (11% on Ca2 and 10% on Ca1). A mode can be low because its atoms are heavy, so these shares needn't show which atom is held most loosely.", "A separate calculation of its harmonic spectrum, by frozen waves, found no imaginary mode at its own wavevectors.", "The remaining notes are on the crystal's structure and ground state.", "Without a U, the gap in r²SCAN of a compound with moments on an open d shell can be several times too narrow."]}, "run_times": {"this_property": ["Drawing of randomly displaced supercells: 3 s on 4 vCPUs (Intel Xeon).", "r²SCAN single point, 38 runs (spin-polarised): from 1.8 min (120 atoms, 12 k-points) to 15 min (200 atoms, 16 k-points) on 16 vCPUs (Intel Xeon), summing to 4.5 h.", "r²SCAN single point, 2 runs (200 atoms, 40 k-points, spin-polarised): 12 to 13 min each on 32 vCPUs (Intel Xeon).", "PBEsol+U single point, 4 runs (40 atoms, spin-polarised): from 15 s (24 k-points) to 51 s (96 k-points) on 16 vCPUs, summing to 1.9 min.", "PBEsol+U search for the lowest filling of the orbitals (40 atoms, 6 k-points, spin-polarised, light settings): 41 s on 4 vCPUs (Intel Xeon).", "PBEsol+U relaxation (40 atoms, 40 k-points, spin-polarised, 6 steps): 51 s on 16 vCPUs (Intel Xeon).", "PBEsol+U single point with band energies, 3 runs (40 atoms, 90 k-points, spin-polarised): from 63 s (bands at 46 k-points) to 2.0 min (bands at 105 k-points) on 16 vCPUs (Intel Xeon), summing to 4.2 min.", "PBEsol+U DFPT permittivity and Born charges with their ground state (40 atoms, 90 k-points, 192-point k-mesh for the density and further k-points of its own for the field's response, spin-polarised): 15 min on 32 vCPUs (Intel Xeon).", "phono3py and FourPhonon, phonon Boltzmann transport with three-phonon scattering and randomly sampled four-phonon processes, after a fit of force constants to given forces (20 atoms, 315 three-phonon q-points): 4.1 min on 16 vCPUs (Intel Xeon).", "Together these used 97 vCPU-hours."]}}